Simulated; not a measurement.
{"formula": "Y10PdCd3", "space_group": "P6_3/mmc", "property": "orbital make-up of the electronic states", "method": {"name": "r²SCAN, with Löwdin's projections of the states", "program": "our DFT code", "known_error": "In our tests on 61 crystals, our DFT code and VASP agreed within 0.05 eV on a centre and 1 point on a share nine times in ten, but another choice of orbitals often changes a share by 10 to 60% of itself, and typically moves a centre by 0.1 eV, or by 0.3 for an early metal's d and 0.7 for a metal's p."}, "notes": ["Our DFT code projects the states on free atoms' orbitals, made orthogonal by Löwdin's method, and our own script averages over energy, so counts and shares are approximate.", "A shell's centre is the mean energy of the middle 80% of its filled states, over all its element's atoms, and its marks are the means around their 10% and 90% points. Its count includes its share of the bonds, so a formally empty shell has one too.", "In our tests against measurement (in arXiv:1505.05245 and arXiv:2007.11150), r²SCAN put the d states of Zn and Cd 1.6 to 3.2 eV too high.", "Energies are from the Fermi level, and states are counted down to −12 eV, or −17 for Y 4d and Cd 4d. A shell may have gaps between its marks, so its centre is a mean and needn't be a level. Weight in a distant band can pull a mark far out, and the centre too.", "Densities of states are of both spins, and are converged to about 5%, except beside narrow peaks and in dips. Those at the Fermi level are averaged over about 0.1 eV, so beside a steep edge they take in its tail.", "The rest of the states lies in shells that aren't named, such as most elements' outer s, or in no orbital, as between the atoms. Most metals' empty p shells aren't projected on, so their neighbours' counts and shares take in part of that weight.", "The d shell of Y is wide enough to take in part of the neighbours' states, so its weight in the filled states and at the Fermi level can be too high."], "structure": {"cell": {"a": 9.792, "c": 9.716}, "sites": [["Y", "2a", 0, 0, 0], ["Y", "6h", 0.5437, 0.0874, 0.25], ["Y", "12k", 0.2076, 0.4152, 0.0608], ["Pd", "2c", "1/3", "2/3", 0.25], ["Cd", "6h", 0.884, 0.768, 0.25]], "relaxed_in": "r²SCAN", "starting_structure": "a calculated one from the Materials Project"}, "values": {"filled_shells": {"Y 4d": {"electrons_per_atom": 2.1, "centre_eV": -1.2, "lower_mark_eV": -3.5, "upper_mark_eV": -0.3}, "Pd 4d": {"electrons_per_atom": 9.2, "centre_eV": -4.04, "lower_mark_eV": -4.2, "upper_mark_eV": -3.7}, "Cd 4d": {"electrons_per_atom": 9.9, "centre_eV": -8.79, "lower_mark_eV": -9.0, "upper_mark_eV": -8.7}}, "states_at_the_fermi_level_per_eV_per_atom": 0.53, "mean_states_per_eV_per_atom_in_ranges_from_the_fermi_level": {"−1.5 to 0 eV": 0.88, "−0.3 to 0 eV": 0.76, "0 to 0.3 eV": 0.88, "0 to 1.5 eV": 1.17}, "shares_at_the_fermi_level_percent": {"Y 4d": 76, "Cd 4d": 1, "the rest": 23}, "states_at_the_fermi_level_per_eV_per_atom_of_its_element": {"Y 4d": 0.56, "Pd 4d": 0.035, "Cd 4d": 0.013}}, "ground_state": {"method": "r²SCAN", "program": "our DFT code", "energy_above_hull_meV_per_atom": 0, "magnetic_order": "none"}, "notes_on_the_results": {"notes": ["Within 1.5 eV of the Fermi level the density of states, per eV and atom and averaged over about 0.1 eV, is highest (1.66) at the upper end of that range. Within 1.5 eV of the Fermi level it is lowest (0.49) at −1.40 eV."]}, "run_times": {"this_property": ["Our DFT code, r²SCAN single point with density of states (28 atoms, 100 k-points, 448-point k-mesh for the density of states): 70 s on 16 vCPUs (AMD EPYC)."]}}